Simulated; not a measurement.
{"formula": "CaNiCuZn", "space_group": "R3m", "property": "orbital make-up of the electronic states", "method": {"name": "r²SCAN, with Löwdin's projections of the states", "program": "our DFT code", "known_error": "In our tests on 61 crystals, our DFT code and VASP agreed within 0.05 eV on a centre and 1 point on a share nine times in ten, but another choice of orbitals often changes a share by 10 to 60% of itself, and typically moves a centre by 0.1 eV, or by 0.3 for an early metal's d and 0.7 for a metal's p."}, "notes": ["Our DFT code projects the states on free atoms' orbitals, made orthogonal by Löwdin's method, and our own script averages over energy, so counts and shares are approximate.", "A shell's centre is the mean energy of the middle 80% of its filled states, over all its element's atoms, and its marks are the means around their 10% and 90% points. Its count includes its share of the bonds, so a formally empty shell has one too.", "In our tests against measurement (in arXiv:1505.05245 and arXiv:2007.11150), r²SCAN put the d states of Zn and Cd 1.6 to 3.2 eV too high.", "Energies are from the Fermi level, and states are counted down to −12 eV, or −17 for Zn 3d. A shell may have gaps between its marks, so its centre is a mean and needn't be a level. Weight in a distant band can pull a mark far out, and the centre too.", "Densities of states are of both spins, and are converged to about 5%, except beside narrow peaks and in dips. Those at the Fermi level are averaged over about 0.1 eV, so beside a steep edge they take in its tail.", "The empty d shell of Ca is projected on for the shares, and not for the counts.", "The d shell of Ca is wide enough to take in part of the neighbours' states, so its weight at the Fermi level can be too high."], "caution": "Some of these results are doubtful; see the notes after them.", "structure": {"cell": {"a": 4.144, "c": 14.684}, "sites": [["Ca", "3a", 0, 0, 0], ["Ni", "3a", 0, 0, 0.1887], ["Cu", "3a", 0, 0, 0.809], ["Zn", "3a", 0, 0, 0.5064]], "relaxed_in": "r²SCAN", "starting_structure": "a calculated one from the Alexandria database"}, "values": {"filled_shells": {"Ni 3d": {"electrons_per_atom": 9.1, "centre_eV": -1.52, "lower_mark_eV": -2.9, "upper_mark_eV": -0.8}, "Cu 3d": {"electrons_per_atom": 9.8, "centre_eV": -3.25, "lower_mark_eV": -3.9, "upper_mark_eV": -2.2}, "Zn 3d": {"electrons_per_atom": 10.0, "centre_eV": -7.33, "lower_mark_eV": -7.5, "upper_mark_eV": -7.0}}, "states_at_the_fermi_level_per_eV_per_atom": 0.48, "mean_states_per_eV_per_atom_in_ranges_from_the_fermi_level": {"−1.5 to 0 eV": 1.17, "−0.3 to 0 eV": 0.5, "0 to 0.3 eV": 0.45, "0 to 1.5 eV": 0.47}, "shares_at_the_fermi_level_percent": {"Ni 3d": 28, "Ca 3d": 19, "Cu 3d": 5, "Zn 3d": 1, "the rest": 48}, "states_at_the_fermi_level_per_eV_per_atom_of_its_element": {"Ca 3d": 0.35, "Ni 3d": 0.54, "Cu 3d": 0.09, "Zn 3d": 0.015}}, "ground_state": {"method": "r²SCAN", "program": "our DFT code", "energy_above_hull_meV_per_atom": 32, "magnetic_order": "none"}, "notes_on_the_results": {"notes": ["Within 1.5 eV of the Fermi level the density of states, per eV and atom and averaged over about 0.1 eV, is highest (2.75) at −1.20 eV. It stays above half of that from −1.93 to −1.02 eV, which reaches beyond those 1.5 eV. Within 1.5 eV of the Fermi level it is lowest (0.43) at +0.30 eV.", "The rest of the states lies in shells that aren't named, such as most elements' outer s, or in no orbital, as between the atoms. At the Fermi level it is so large that the named shells are a poor description. Most metals' empty p shells aren't projected on, so their neighbours' counts and shares take in part of that weight."]}, "run_times": {"this_property": ["Our DFT code, r²SCAN single point with density of states, 2 runs (4 atoms, 10×10×10 k-mesh, 19×19×19 k-mesh for the density of states): 69 to 86 s each on 4 vCPUs.", "Of these, the runs added for the analysis of the shells (methods run: r²SCAN) used 4.6 vCPU-minutes.", "Of these, the runs added for the analysis of the Fermi level (methods run: r²SCAN) used 5.7 vCPU-minutes.", "A calculation may also rest on runs that weren't added for it."]}}